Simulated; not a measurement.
{"formula": "Zr5Sn3N", "space_group": "P6_3/mcm", "property": "surface energy and work function", "of": {"face": "(0 0 0 1)", "termination": "half a plane of Zr2N, with Zr3Sn3 at 1.45 Å beneath it as cut"}, "method": {"name": "r²SCAN on a slab", "program": "dft", "known_error": "In our r²SCAN tests, work functions were 0.2 eV too low on average and up to 0.7 (37 faces of 16 crystals), and five elements' mean surface energies within 21% of measurement; compounds' are untested."}, "notes": ["The surface stress is rough: in our test on one face of a metal, it went from 0.8 to 1.9 N/m with the mesh and the thickness.", "The cut leaves half of one plane on each side, and a face that ends in a whole plane can have very different values.", "The cut breaks 22.6 Zr–Zr (2.89 to 3.69 Å), 19.4 Zr–Sn (2.95 to 3.29 Å), 4.9 Sn–Sn (3.30 Å) and 4.9 Zr–N (2.36 Å) bonds per nm², for the two new faces together.", "The slab is bare and stoichiometric. A learned potential (PET-OMat) chose its cut and starting positions, from which r²SCAN relaxed it. A reconstruction may have been missed, and no other thickness was tried.", "The values leave out spin–orbit coupling."], "structure": {"cell": {"a": 8.451, "c": 5.781}, "sites": [["Zr", "4d", "1/3", "2/3", 0], ["Zr", "6g", 0.2205, 0, 0.25], ["Sn", "6g", 0.5946, 0, 0.25], ["N", "2b", 0, 0, 0]], "relaxed_in": "r²SCAN", "starting_structure": "a calculated one from the Materials Project", "slab": {"atoms": 72, "thickness_A": 11.6, "surface_cell": {"a": 8.45, "b": 14.64, "gamma": 90.0}}}, "values": {"surface_energy_J_per_m2": 1.55, "work_function_eV": 3.27, "tensile_surface_stress_averaged_over_directions_N_per_m": 1.6, "outer_atoms_move_out_from_slab_middle_A": {"Zr": -0.01, "N": -0.57}}, "ground_state": {"method": "r²SCAN", "program": "dft", "energy_above_hull_meV_per_atom": 0, "magnetic_order": "none"}, "notes_on_the_results": {"notes": ["Another cut of this face gives 1.6 J/m², as the mean of its two sides."]}, "run_times": {"this_property": ["The learned potential PET-OMat, first guess at the structure, which DFT may not use (18 atoms): 9 s on 4 vCPUs (Intel Xeon).", "The learned potential PET-OMat, screening and relaxations of candidate slabs, 4 runs (at most 112 atoms): from 67 s (1 face) to 5.2 min (12 faces) on 16 vCPUs (AMD EPYC), summing to 9.0 min.", "r²SCAN relaxation in a fixed cell, 6 runs (cell with vacuum): from 26 s (36 atoms, 25 k-points, 4 steps) to 8.4 min (108 atoms, 12 k-points, 6 steps) on 16 vCPUs, summing to 19 min.", "r²SCAN single point, 12 runs: from 14 s (18 atoms, 588 k-points) to 6.6 min (108 atoms, 24 k-points, cell with vacuum) on 16 vCPUs (AMD EPYC), summing to 24 min.", "Together these used 14 vCPU-hours.", "These runs were for 6 cuts of its faces together."]}}